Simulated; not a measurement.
{"formula": "AlV4S8", "space_group": "F-43m", "property": "relaxed structure and ground state", "method": {"name": "vdW-DF-cx", "program": "VASP 6.6.1", "in_general": "The crystal is relaxed with density functional theory in VASP, a plane-wave PAW code, using vdW-DF-cx, a nonlocal van der Waals functional, with spin. DFT starts from a learned potential's guess (PET-MAD or PET-OMat) where that lies near the starting structure, and from the starting structure too where the guess goes far. A few collinear magnetic orders are tried wherever a moment survives, and the relaxation keeps the starting symmetry unless such an order lowers it. All this is at 0 K, for perfectly ordered crystals, without zero-point energy, spin–orbit coupling or a Hubbard U. VASP gives the energies, forces and stresses, and our own optimiser moves the atoms and the cell, with the stress corrected for the finite cutoff.", "caveats": ["This functional's exchange is a GGA's, which makes a magnetic insulator's gap far too narrow, or closes it. In our test rev-vdW-DF2 gave NiCl₂ 1.0 eV, where HSE06 gave 4.2.", "The ground state's runs didn't search the filling of the open d or f shell, so a state of lower energy, perhaps with a gap, may have been missed."]}, "notes": ["This functional's exchange is a GGA's, which makes a magnetic insulator's gap far too narrow, or closes it. In our test rev-vdW-DF2 gave NiCl₂ 1.0 eV, where HSE06 gave 4.2."], "caution": "Some of these results are doubtful; see the notes after them.", "structure": {"cell": {"a": 9.539}, "sites": [["Al", "4a", 0, 0, 0], ["V", "16e", 0.3961, 0.3961, 0.3961], ["S", "16e", 0.1363, 0.1363, 0.1363], ["S", "16e", 0.6307, 0.6307, 0.6307]], "relaxed_in": "vdW-DF-cx", "starting_structure": "a calculated one from the Materials Project", "before_relaxation": {"space_group": "F-43m", "cell": {"a": 9.713}, "sites": [["Al", "4a", 0, 0, 0], ["V", "16e", 0.3944, 0.3944, 0.3944], ["S", "16e", 0.1354, 0.1354, 0.1354], ["S", "16e", 0.6293, 0.6293, 0.6293]]}}, "values": {"volume_Å3_per_atom": 16.69, "density_g_per_cm3": 3.73, "formation_energy_eV_per_atom": -1.087, "band_gap_eV": 0.0, "magnetic_order": "ferromagnetic", "net_spin_moment_μB_per_formula_unit": 0.67, "largest_atomic_spin_moment_μB": 0.15}, "notes_on_the_results": {"notes": ["Relaxed AlV₄S₈: space group F-43m, 13 atoms in the primitive cell, 16.69 Å³ per atom, 3.73 g/cm³", "Neighbours: Al has 4 S at 2.25 Å [AlS₄ tetrahedron]. V has 6 S (3 at 2.27 and 3 at 2.52 Å) and 3 V at 2.80 Å [VS₆ octahedron, uneven bonds, angles 75 to 102°]. S1 has 1 Al at 2.25 Å and 3 V at 2.52 Å. S2 has 3 V at 2.27 Å.", "Formation energy: −1.087 eV per atom, from fcc Al (space group Fm-3m), bcc V (space group Im-3m) and orthorhombic S₈ (space group Fddd).", "Magnetism: undecided, since the lowest states are too close to rank with confidence. One has opposed spins and no net moment, and the results here are for another, which is ferromagnetic, with a net moment of 0.67 μB per formula unit (μ₀M = 0.036 T). The moments within atomic spheres, whose radii are about 0.4 of each atom's shortest bond and so grow with it, are V 0.15 μB. DFT often gives a metal weak moments that the real one lacks, so these may not be real.", "This is the lowest state found from 13 collinear starts. On the structure relaxed from parallel spins, rougher runs with fewer k-points give the states these energies in meV per V, by the share of V–V pairs that are opposed: parallel, 0; no moments, +1.6; 2/3 at 3.94 Å (1.0 μB on V), +44. With each relaxed and with the full k-points, the best other state lies 0.9 meV per V higher.", "Band gap (vdW-DF-cx): none, so it is a metal. The density of states at the Fermi level, averaged over about 0.1 eV, is 0.64 per eV per atom. Its spin polarisation is 44%, in favour of the majority spin. It isn't a half-metal: the minority spin has a gap of 0.15 eV, but the Fermi level lies 0.10 eV above it."]}, "run_times": {"this_calculation": ["VASP, vdW-DF-cx single point, 18 runs (13 atoms): from 47 s (4×4×4 k-mesh, spin-polarised, light settings) to 4.5 min (5×5×5 k-mesh, spin-polarised, light settings) on 16 vCPUs, summing to 39 min.", "VASP, vdW-DF-cx single point, 4 runs (26 atoms, spin-polarised): from 3.0 min to 9.0 min (both of those: 64 k-points, light settings) on 32 vCPUs (AMD EPYC), summing to 21 min.", "The learned potential PET-OMat, finite-difference Hessian to precondition DFT's relaxation, 6 runs: from 8 s to 12 s (both of those: 13 atoms) on 4 vCPUs (Intel Xeon), summing to 55 s.", "VASP, vdW-DF-cx relaxation, 4 runs (13 atoms, 5×5×5 k-mesh, spin-polarised, 4 steps): 4.7 to 9.3 min each on 16 vCPUs, summing to 27 min.", "VASP, vdW-DF-cx relaxation, 2 runs (26 atoms, 64 k-points, spin-polarised): 14 min (4 steps) and 33 min (3 steps) on 32 vCPUs (AMD EPYC).", "VASP, vdW-DF-cx single point with band energies (13 atoms, 6×6×6 k-mesh, bands at 32 k-points, spin-polarised): 3.6 min on 16 vCPUs (AMD EPYC).", "Together these used 55 vCPU-hours."]}}